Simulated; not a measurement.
{"formula": "ZrIn2", "space_group": "Pnma", "property": "relaxed structure and formation energy", "method": {"name": "r²SCAN", "program": "dft", "known_error": "On alloys and other crystals with few anions or none in our tests, it missed measured formation enthalpies by 0.05 eV per atom and volumes by 1.5% on average. Its competing phases and elements may have used any of our builds. Put on one zero, their energies agreed within 0.13 meV per atom in nine of ten, but about one magnetic run in fifty ended in another state."}, "notes": ["A learned potential took the relaxation's first steps, and DFT finished it. No distortion of lower symmetry was looked for, except any that an order of spins or orbitals brings, so the crystal may be unstable against one.", "The hull is built from a list of measured and predicted phases of these elements, in the same method. Most of those were relaxed by a learned potential and then loosely by DFT, which in a few left the potential's cell as it was.", "In our tests the cohesive energies of 22 transition metals missed by 0.4 eV per atom on average, and a compound carries its elements' errors in proportion.", "The states at the Fermi level are averaged over about 0.1 eV.", "A label such as In1 counts that element's sites, in the structure's order.", "The formation energy is relative to ω-Zr (lower in r²SCAN than its usual form) and tetragonal In."], "structure": {"cell": {"a": 6.232, "b": 4.274, "c": 10.076}, "sites": [["Zr", "4c", 0.1165, 0.25, 0.1036], ["In", "4c", 0.1234, 0.25, 0.4333], ["In", "4c", 0.1541, 0.25, 0.77]], "relaxed_in": "r²SCAN", "before_relaxation": {"source": "a calculated one from the Alexandria database", "space_group": "Pnma", "cell": {"a": 6.27, "b": 4.303, "c": 10.094}, "sites": [["Zr", "4c", 0.1163, 0.25, 0.1025], ["In", "4c", 0.1238, 0.25, 0.4331], ["In", "4c", 0.1517, 0.25, 0.769]]}}, "values": {"formation_energy_eV_per_atom": -0.389, "energy_above_hull_meV_per_atom": 11, "cohesive_energy_eV_per_atom": 3.89, "band_gap_eV": 0.0, "states_at_fermi_level_per_eV_per_atom": 0.35, "unenhanced_sommerfeld_coefficient_mJ_per_K2_per_mol_of_atoms": 0.82, "density_g_per_cm3": 7.94, "volume_Å3_per_atom": 22.37, "magnetic_order": "none", "dimensions_of_bonding": 3, "is_polar": false, "nearest_neighbours_Å": {"In–In": 2.96, "Zr–In": 3.01}, "neighbours": {"Zr": "10 In at 3.01 to 3.37 Å and 2 Zr at 3.32 Å [cuboctahedron]", "In1": "7 In (4 at 2.96 to 3.03 and 3 at 3.40 to 3.43 Å) and 5 Zr (1 at 3.10, 3 at 3.18 and 1 at 3.32 Å) [cuboctahedron]", "In2": "5 Zr (2 at 3.01, 2 at 3.07 and 1 at 3.37 Å) and 7 In at 3.03 to 3.43 Å [cuboctahedron]"}, "lowest_mixture_of_other_formulas": [{"formula": "Zr2In5", "space_group": "P4/mbm", "share_of_atoms": 0.583, "formation_energy_eV_per_atom": -0.363, "structure_is_by_analogy": true}, {"formula": "Zr2In3", "space_group": "P4/m", "share_of_atoms": 0.417, "formation_energy_eV_per_atom": -0.42, "structure_is_from": "Alexandria"}], "energy_above_that_mixture_meV_per_atom": -2}, "measured": ["Measured on ZrIn2 (I41/amd): formation enthalpy -114.6 kJ/mol (298 K, drop solution calorimetry in liquid aluminium)."], "notes_on_the_results": {"notes": ["The crystal lies 11 meV per atom above another structure of this formula, one from the Materials Project in space group I4_1/amd. That structure has a formation energy of −0.400 eV per atom and 22.2 Å³ per atom, and is listed with 12 atoms in its primitive cell. On its own mesh of k-points, that structure's gap is zero in r²SCAN. The Materials Project or the COD lists a sample in that space group.", "No lower state came from starting with parallel spins."]}, "run_times": {"relaxation_and_ground_state": ["The learned potential PET-MAD, first guess at the structure, which DFT may not use (12 atoms): 17 s on 4 vCPUs (AMD EPYC).", "r²SCAN single point, 5 runs (12 atoms): from 17 s (36 k-points, spin-polarised) to 48 s (324 k-points) on 4 vCPUs (Intel Xeon), summing to 2.5 min.", "r²SCAN relaxation (12 atoms, 150 k-points, 6 steps): 10 s on 16 vCPUs (Intel Xeon).", "r²SCAN single point with band energies (12 atoms, 168 k-points, bands at 174 k-points): 9 s on 16 vCPUs (AMD EPYC).", "Together these used 16 vCPU-minutes."]}}